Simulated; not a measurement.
{"formula": "Rb2TcF6", "space_group": "P-3m1", "property": "lattice thermal conductivity", "of": {"temperature_K": 300}, "method": {"name": "the phonons' Boltzmann equation with three-phonon, four-phonon and isotope scattering but none by spins, and wave-like tunnelling between branches, on forces from r²SCAN", "program": "The DFT code, phono3py 4.13 and FourPhonon 1.3, with our own scripts for the force constants", "known_error": "In our test of r²SCAN near 300 K on 7 crystals with such strongly damped phonons, it was typically a factor of 1.4 from the measured value, and mostly too low. None of those was a metal or a magnet, or held hydrogen."}, "notes": ["The conductivity is a mean over directions, for the perfect lattice as it is at 0 K, whether or not that survives to this temperature.", "The force constants were fitted to the forces in 52 randomly displaced supercells, with Born charges found by perturbation theory with PBEsol+U, on the crystal as relaxed in that, with a U of 3.5 eV on Tc.", "The strongest bonds set the cubic forces' share, which says little of a loosely held atom.", "The carriers' medians are weighted by the heat that each mode carries, and that of the free path needn't be the product of the other two. These medians follow whichever modes still carry the heat, so more scattering can raise them.", "Branches are counted from the lowest at each wavevector.", "The phonons' mesh has 1,053 wavevectors, and a listed mode's share of the heat is that of all its equivalent wavevectors together. The modes nearest Γ also stand for the longer waves that the mesh misses, so their shares, and those of the lowest frequencies, depend on the mesh. The four-phonon rates are sampled at random, so the lifetime and share of a mode that is scattered mostly that way can be far off.", "Tunnelling between branches is in the conductivity, and is left out of the shares of the heat and of the medians.", "The heat capacity and the diffusivity too are the vibrations' alone.", "Tc is taken as one isotope, and the defects that radioactive decay leaves in a real crystal, which lower its conductivity, are left out.", "Wavevectors q are in the reciprocal axes of the conventional cell.", "The remaining notes are on the crystal's structure and ground state.", "r²SCAN can choose the wrong magnetic order, or give one to a crystal that really has none."], "caution": "Some of these results are doubtful; see the notes after them.", "structure": {"cell": {"a": 5.981, "c": 4.759}, "sites": [["Rb", "2d", "1/3", "2/3", 0.2944], ["Tc", "1a", 0, 0, 0], ["F", "6i", 0.157, 0.843, 0.776]], "relaxed_in": "r²SCAN", "starting_structure": "a measured one from the Crystallography Open Database"}, "values": {"conductivity_W_per_m_K": 1.2, "conductivity_by_axis_W_per_m_K": {"a": 1.2, "b": 1.2, "c": 0.99}, "isotopically_pure_conductivity_W_per_m_K": 1.2, "conductivity_in_100_nm_grains_W_per_m_K": 1.1, "conductivity_by_axis_within_one_100_nm_grain_W_per_m_K": {"a": 1.1, "b": 1.1, "c": 0.93}, "frequency_below_which_heat_is_carried_in_100_nm_grains_cm-1": {"50%": 53, "90%": 232}, "percent_of_heat_by_the_lowest_three_branches_in_100_nm_grains": 70, "lattice_thermal_diffusivity_mm2_per_s": 0.53, "isochoric_heat_capacity_MJ_per_m3_K": 2.19, "heat_carriers": {"median_free_path_nm": 6.0, "median_speed_km_per_s": 1.7, "median_lifetime_ps": 3.3, "percent_of_heat_capacity_that_carries_half_the_heat": 2.3}, "frequency_below_which_heat_is_carried_cm-1": {"50%": 51, "90%": 223}, "percent_of_heat_by_frequency_cm-1": {"0 to 100": 84, "100 to 200": 4, "200 to 300": 7, "300 to 400": 0, "400 to 500": 0, "500 to 600": 5, "over 600": 1}, "percent_of_heat_by_branch": {"1": 17, "2": 25, "3": 30, "4": 3, "5": 3, "6": 3, "7 to 27": 19}, "modes_that_carry_the_most_heat": [{"branch": 3, "at": "q = (1/9, 0, 0)", "equivalent_wavevectors": 6, "frequency_cm-1": 25, "speed_km_per_s": 3.5, "lifetime_ps": 15, "percent_of_heat": 5.9}, {"branch": 3, "at": "q = (2/9, 1/9, 0)", "equivalent_wavevectors": 12, "frequency_cm-1": 63, "speed_km_per_s": 2.8, "lifetime_ps": 6.5, "percent_of_heat": 2.0}, {"branch": 3, "at": "q = (1/9, 1/9, 1/13)", "equivalent_wavevectors": 12, "frequency_cm-1": 46, "speed_km_per_s": 3.1, "lifetime_ps": 4.5, "percent_of_heat": 1.9}, {"branch": 3, "at": "q = (1/9, 1/9, 0)", "equivalent_wavevectors": 6, "frequency_cm-1": 43, "speed_km_per_s": 3.3, "lifetime_ps": 7.7, "percent_of_heat": 1.8}, {"branch": 2, "at": "q = (1/9, 0, 0)", "equivalent_wavevectors": 6, "frequency_cm-1": 14, "speed_km_per_s": 2.0, "lifetime_ps": 14, "percent_of_heat": 1.7}, {"branch": 3, "at": "q = (0, 1/9, 1/13)", "equivalent_wavevectors": 6, "frequency_cm-1": 31, "speed_km_per_s": 3.4, "lifetime_ps": 5.5, "percent_of_heat": 1.6}, {"branch": 3, "at": "q = (2/9, 0, 0)", "equivalent_wavevectors": 6, "frequency_cm-1": 50, "speed_km_per_s": 3.3, "lifetime_ps": 6.6, "percent_of_heat": 1.4}, {"branch": 3, "at": "q = (0, 0, 1/13)", "equivalent_wavevectors": 2, "frequency_cm-1": 17, "speed_km_per_s": 3.1, "lifetime_ps": 18, "percent_of_heat": 1.4}], "heat_capacity_weighted_anharmonic_linewidth_percent_of_frequency": 5.3, "that_linewidth_without_four_phonon_scattering_percent": 1.8, "cubic_forces_at_classical_thermal_displacements_percent_of_harmonic": 21, "four_phonon_percent_of_heat_carrying_phonons_scattering": 33, "tunnelling_percent_of_conductivity": 16}, "ground_state": {"method": "r²SCAN", "program": "dft", "energy_above_hull_meV_per_atom": 0, "magnetic_order": "antiferromagnetic"}, "notes_on_the_results": {"notes": ["The forces are those of the antiferromagnetic state that was calculated, at 0 K. Its spins then have less symmetry than the crystal, so the fit averages the force constants over their domains, and misses the harmonic forces by 0.5%. Heat that the spins carry is left out, and so is their scattering of phonons. That scattering would lower the lattice's part, above all where the spins are disordered. In our test at 300 K, MnF₂, MnO and MnTe, and NiO and Fe₂O₃ with a U, came out at 0.7 to 1.4 times their measured conductivities, but Cr₂O₃ at 3.4 times.", "The conductivity would be 82% higher without four-phonon scattering, and unchanged in the relaxation-time approximation. The rise without four-phonon scattering is more than those collisions' share suggests, partly since it rests on modes with little other scattering, which are sampled coarsely.", "Our own correction for the longest sound waves, which phono3py's mesh samples poorly, gives 7% of the conductivity.", "The grains' walls are taken to scatter every phonon. The conductivity in grains includes 0.18 W/(m K) of tunnelling, which was calculated again with the walls' scattering added to the modes' widths. The values by axis within one grain include tunnelling.", "Tunnelling isn't calculated again for the mean values without four-phonon scattering and with one isotope of each element, but is held at 0.18 W/(m K).", "By the fitted force constants, the lowest optical mode at Γ is 75 cm⁻¹, moving the atoms mostly along c, with 100% of its kinetic energy on Rb; and the lowest mode of the waves that double the cell, at M, is 50 cm⁻¹, moving the atoms mostly along c, with 43% of its kinetic energy on F, 38% on Tc and 19% on Rb. A mode can be low because its atoms are heavy, so these shares needn't show which atom is held most loosely.", "At 300 K its phonons are strongly damped. Heat then also shifts their frequencies, which is left out, and can change the value by a third or more.", "A separate calculation of its harmonic spectrum, by frozen waves, found no imaginary mode at its own wavevectors.", "The remaining notes are on the crystal's structure and ground state.", "Without a U, the gap in r²SCAN of a compound with moments on an open d shell can be several times too narrow."]}, "run_times": {"this_property": ["Drawing of randomly displaced supercells: 1 s on 4 vCPUs (AMD EPYC).", "r²SCAN single point, 56 runs (spin-polarised): from 12 s (54 atoms, 4 k-points) to 44 s (90 atoms, 2×2×2 k-mesh) on 16 vCPUs (AMD EPYC), summing to 23 min.", "PBEsol+U single point (18 atoms, 36 k-points, spin-polarised): 11 s on 4 vCPUs (AMD EPYC).", "PBEsol+U single point (18 atoms, 144 k-points, spin-polarised): 11 s on 16 vCPUs (AMD EPYC).", "PBEsol+U relaxation (18 atoms, 36 k-points, spin-polarised, 5 steps): 10 s on 16 vCPUs (AMD EPYC).", "PBEsol+U single point with band energies, 2 runs (18 atoms, 144 k-points, spin-polarised): 16 s (bands at 49 k-points) and 18 s (bands at 83 k-points) on 16 vCPUs (AMD EPYC).", "PBEsol+U DFPT permittivity and Born charges with their ground state (18 atoms, 36 k-points, spin-polarised): 2.1 min on 16 vCPUs (AMD EPYC).", "phono3py and FourPhonon, phonon Boltzmann transport with three-phonon scattering and randomly sampled four-phonon processes, after a fit of force constants to given forces (9 atoms, 1,053 three-phonon q-points): 3.5 min on 16 vCPUs (AMD EPYC).", "Together these used 8.0 vCPU-hours."]}}